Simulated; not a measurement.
{"material": "amorphous SiO₂/largely crystalline HfO₂ with an oxide layer of 75% Nb and 25% Mg", "family": "dipole layers between amorphous silica and largely crystalline hafnia", "design": {"dopant": "Mg", "codopant": "Nb", "share": 75}, "added_cations_1e14_per_cm2": {"Mg": 1.81, "Nb": 5.44}, "method": "Learned potentials made this structure. NEP89 quenched the two films, and PET-MAD relaxed them, and then, with every mass set to 25 u, melted the middle of the stack at 5000 K, held it at 3200 K for 4.5 ps, cooled it to 1400 K in 9 ps and then to 100 K, and relaxed it. r²SCAN at 500 eV (PAW, Γ point, dipole correction) then relaxed it for up to 12 steps, towards 0.12 eV/Å. Atoms tagged 0 stayed where the potentials put them, and those tagged 2 moved as one body. The undoped stacks' and crystalline oxides' values were calculated beforehand in the DFT code, with the same PAW files. A threshold shift is the vacuum step of a blank, which is the same stack with a layer of HfO₂, less this stack's.", "check_against_measurements": "This method missed its check: for six elements, differences between mean shifts were 0.32 V off, where 0.25 was allowed and predicting no change gives 0.44. That supports a large change's direction, and not its size. The other quantities are unchecked. No measured shift was compared for Nb.", "limits": "There is no silicon channel, gate metal or fixed charge, and the layer was put at the interface by hand. The potentials have no explicit long-range electrostatics. PET-MAD's energies favour large dipoles more than r²SCAN's do, so it probably exaggerates differences between layers. The slab's free faces can set its gap. The melt's height is fixed by an assumed volume for each oxide, which the added thickness mostly repeats.", "note": "This is one small glass. Its step scatters from glass to glass by 0.6 to 1.2 V, depending on the layer, so only the mean of many is a prediction. A state's shares are as the DFT code divides it among the atoms, and another division would give other shares.", "zero_of_the_shifts": "The blank only adds HfO₂ to HfO₂, which should shift nothing, yet its vacuum step lies 0.26 ± 0.05 V from that of the stack with no layer, for an unknown cause. So the zero of these shifts is unsure by about that much, and those from the blank were mostly more negative than the measured ones. This layer's mean shift is negative from the blank and positive from the stack with no layer, so the calculation doesn't show which way it moves a threshold.", "threshold_shift_of_all_cells_V": {"mean": -0.23, "standard_error": 0.07, "cells": 128, "mean_from_the_stack_with_no_layer": 0.035}, "r2SCAN": {"vacuum_step_hafnia_less_silica_eV": -0.822, "slab_gap_eV": 3.074, "highest_filled_state_shares": {"O": 0.94, "Si": 0.04, "Hf": 0.0, "Mg": 0.02, "Nb": 0.0}, "lowest_empty_state_shares": {"O": 0.34, "Si": 0.01, "Hf": 0.04, "Mg": 0.0, "Nb": 0.62}, "threshold_shift_V": 0.367, "largest_force_left_eV_per_angstrom": 0.595, "dopants": {"Mg": {"effective_coordination_number": 4.3, "oxygen_bond_angstrom": 1.995, "share_of_its_oxygens_on_Si": 0.22, "share_of_its_oxygens_on_Hf": 0.44}, "Nb": {"effective_coordination_number": 4.7, "oxygen_bond_angstrom": 1.93, "share_of_its_oxygens_on_Si": 0.32, "share_of_its_oxygens_on_Hf": 0.56}}, "Si_O_Si_bridges": 40, "oxygens_on_one_Si": 16, "O_O_bonds": 0}, "structure_from_the_learned_potentials": {"cell_angstrom": [10.5, 10.5, 30.0], "elements": "O O Si Si Si O O O Si O O Si O O Si O Si O Si Si O O O O O Si O Si O O O O Si O Si Si O O Si O O O O Si O O O O O O Si O O Si O O O O O O Si O Si O Si Si O O O Si Si O O O O O O O Hf O O Hf O Hf O Hf Hf O Hf O Hf Hf O O Hf O O O Hf O O O O O O Hf O O Hf O O Hf O O Hf O Hf O Hf O Hf Hf Hf O Hf O Hf O O O Hf O O O O O O O O O Hf O O Hf O O Mg Nb Nb O Nb O O Nb Nb O O O O O O O O O Nb O O Mg O", "tags": "1110001110011001101110100001111000000010001001111010111100111110101110002211112111212211122112112221222112211121111121111221221112121211221111121111111111111111111111111", "positions_angstrom": [[1.927, 0.186, 10.956], [9.892, 0.938, 10.713], [0.998, 6.813, 11.41], [5.177, 0.056, 7.215], [10.236, 8.836, 7.601], [8.065, 0.122, 8.914], [8.405, 4.46, 14.286], [4.229, 9.425, 10.802], [7.413, 10.335, 12.292], [1.141, 4.42, 7.995], [4.697, 5.555, 6.034], [8.524, 3.965, 12.723], [8.361, 0.764, 13.212], [2.021, 5.082, 5.63], [1.091, 3.98, 6.428], [1.987, 8.115, 11.449], [2.823, 9.446, 11.607], [6.965, 6.523, 7.178], [9.169, 10.167, 10.006], [4.814, 4.812, 9.866], [1.162, 6.245, 9.876], [5.476, 10.496, 8.778], [8.143, 6.786, 9.588], [4.266, 1.364, 6.816], [8.49, 2.088, 7.185], [3.159, 6.142, 6.16], [2.283, 10.496, 5.845], [5.07, 0.236, 10.308], [1.328, 5.83, 12.598], [3.1, 9.919, 13.122], [5.106, 6.219, 10.687], [9.384, 10.019, 6.805], [2.674, 8.983, 6.358], [4.204, 9.258, 6.936], [2.622, 1.268, 6.828], [8.585, 3.684, 6.842], [8.774, 4.814, 8.022], [2.877, 6.382, 7.748], [2.454, 1.38, 9.923], [6.706, 0.15, 6.609], [2.934, 7.616, 5.476], [1.292, 8.655, 7.19], [9.41, 2.447, 16.065], [8.154, 0.487, 7.336], [1.854, 2.555, 6.25], [8.333, 9.502, 11.226], [3.236, 4.656, 9.607], [0.559, 0.132, 16.001], [5.271, 3.681, 10.939], [9.471, 7.399, 7.408], [6.883, 9.034, 14.933], [7.084, 4.106, 6.251], [4.912, 7.275, 13.327], [2.114, 6.19, 17.629], [6.261, 0.543, 11.358], [7.218, 7.175, 11.959], [10.009, 3.853, 5.995], [5.543, 4.683, 8.398], [0.384, 8.756, 19.866], [9.936, 7.33, 11.488], [8.524, 6.646, 11.15], [7.265, 3.012, 12.433], [5.754, 6.534, 12.144], [2.164, 1.002, 8.388], [5.734, 3.537, 12.493], [2.068, 5.464, 8.811], [1.507, 2.561, 10.471], [4.027, 1.491, 10.237], [6.671, 9.384, 13.369], [8.352, 6.4, 8.041], [6.032, 5.204, 6.925], [10.206, 9.215, 9.182], [9.248, 3.301, 22.879], [1.742, 10.161, 22.26], [4.969, 8.264, 19.398], [3.585, 5.081, 14.636], [4.505, 2.857, 17.113], [0.967, 5.838, 18.757], [3.184, 8.562, 22.709], [7.186, 3.622, 18.042], [4.95, 3.42, 19.698], [9.408, 0.732, 14.913], [9.826, 8.645, 24.524], [5.802, 3.681, 21.618], [1.772, 1.566, 24.185], [2.953, 1.525, 22.522], [1.118, 9.44, 17.769], [4.779, 5.628, 21.616], [5.212, 1.266, 15.925], [4.001, 3.343, 22.675], [8.559, 1.382, 22.674], [8.476, 7.384, 17.007], [7.023, 8.392, 17.875], [6.683, 4.718, 23.419], [5.803, 10.346, 21.69], [3.55, 5.399, 18.105], [9.638, 6.995, 22.638], [7.085, 7.708, 24.45], [5.81, 6.582, 23.498], [7.347, 9.415, 20.693], [9.753, 10.136, 22.384], [1.377, 3.517, 22.385], [1.853, 8.613, 24.339], [6.649, 1.921, 22.007], [4.515, 7.314, 16.259], [0.499, 6.888, 24.099], [1.596, 6.777, 22.4], [1.911, 1.68, 20.731], [6.948, 7.742, 19.78], [5.919, 5.117, 13.005], [1.765, 4.992, 24.408], [1.071, 3.594, 20.187], [10.066, 5.159, 20.848], [2.596, 7.689, 18.182], [3.637, 1.563, 19.004], [9.596, 1.649, 20.96], [8.592, 5.205, 22.64], [8.639, 6.779, 19.103], [0.794, 6.898, 20.481], [0.531, 0.576, 13.522], [0.394, 0.225, 20.593], [2.896, 5.138, 22.7], [0.384, 3.35, 24.079], [0.338, 0.589, 18.594], [8.255, 8.504, 23.045], [9.768, 1.385, 24.367], [4.394, 9.037, 17.587], [7.578, 4.36, 20.868], [2.888, 10.224, 18.695], [7.252, 10.298, 23.043], [3.996, 6.5, 19.878], [9.789, 5.176, 24.42], [1.58, 6.057, 16.187], [5.269, 8.353, 22.262], [7.337, 6.893, 21.942], [2.84, 7.861, 20.829], [3.814, 6.728, 23.76], [4.18, 10.486, 22.947], [5.052, 0.511, 17.792], [10.089, 3.428, 18.802], [8.677, 4.727, 19.187], [2.405, 5.175, 20.652], [5.915, 5.882, 19.11], [0.56, 10.235, 23.973], [4.854, 2.796, 13.596], [8.713, 5.302, 16.983], [0.598, 2.38, 17.366], [1.95, 9.919, 14.659], [0.535, 1.814, 11.972], [1.276, 8.324, 14.329], [5.371, 4.285, 18.043], [2.04, 2.701, 12.98], [7.066, 7.436, 15.257], [5.112, 6.199, 14.991], [2.916, 3.113, 14.512], [4.449, 1.084, 20.753], [10.181, 8.227, 17.137], [3.393, 1.291, 15.107], [1.617, 3.154, 15.737], [2.16, 2.898, 18.612], [2.791, 9.424, 16.294], [8.647, 5.085, 11.593], [6.091, 4.911, 16.08], [6.902, 2.251, 15.584], [8.003, 3.761, 16.001], [9.881, 3.082, 12.649], [8.282, 9.692, 15.502], [1.771, 6.368, 14.357], [5.607, 9.737, 15.701]]}, "structure_after_r2SCAN": {"cell_angstrom": [10.5, 10.5, 30.0], "elements": "O O Si Si Si O O O Si O O Si O O Si O Si O Si Si O O O O O Si O Si O O O O Si O Si Si O O Si O O O O Si O O O O O O Si O O Si O O O O O O Si O Si O Si Si O O O Si Si O O O O O O O Hf O O Hf O Hf O Hf Hf O Hf O Hf Hf O O Hf O O O Hf O O O O O O Hf O O Hf O O Hf O O Hf O Hf O Hf O Hf Hf Hf O Hf O Hf O O O Hf O O O O O O O O O Hf O O Hf O O Mg Nb Nb O Nb O O Nb Nb O O O O O O O O O Nb O O Mg O", "tags": "1110001110011001101110100001111000000010001001111010111100111110101110002211112111212211122112112221222112211121111121111221221112121211221111121111111111111111111111111", "positions_angstrom": [[1.918, 0.195, 10.957], [9.879, 0.934, 10.703], [0.96, 6.806, 11.334], [5.177, 0.056, 7.215], [10.236, 8.836, 7.601], [8.065, 0.122, 8.914], [8.351, 4.502, 14.172], [4.201, 9.421, 10.772], [7.365, 10.31, 12.191], [1.141, 4.42, 7.995], [4.697, 5.555, 6.034], [8.459, 3.932, 12.637], [8.269, 0.741, 13.134], [2.021, 5.082, 5.63], [1.091, 3.98, 6.428], [1.942, 8.111, 11.368], [2.795, 9.422, 11.574], [6.965, 6.523, 7.178], [9.17, 10.168, 9.997], [4.794, 4.789, 9.852], [1.11, 6.277, 9.793], [5.476, 10.496, 8.778], [8.107, 6.804, 9.574], [4.266, 1.364, 6.816], [8.49, 2.088, 7.185], [3.159, 6.142, 6.16], [2.283, 10.496, 5.845], [5.034, 0.235, 10.284], [1.327, 5.769, 12.456], [3.073, 9.841, 13.101], [5.107, 6.197, 10.642], [9.384, 10.019, 6.805], [2.674, 8.983, 6.358], [4.204, 9.258, 6.936], [2.622, 1.268, 6.828], [8.585, 3.684, 6.842], [8.774, 4.814, 8.022], [2.877, 6.382, 7.748], [2.438, 1.381, 9.92], [6.706, 0.15, 6.609], [2.934, 7.616, 5.476], [1.292, 8.655, 7.19], [9.244, 2.363, 15.91], [8.154, 0.487, 7.336], [1.854, 2.555, 6.25], [8.306, 9.459, 11.173], [3.212, 4.649, 9.613], [0.433, 0.013, 15.902], [5.205, 3.647, 10.926], [9.471, 7.399, 7.408], [6.744, 9.043, 14.779], [7.084, 4.106, 6.251], [4.804, 7.261, 13.224], [1.653, 5.846, 17.469], [6.24, 0.572, 11.292], [7.196, 7.08, 11.987], [10.009, 3.853, 5.995], [5.543, 4.683, 8.398], [0.087, 8.68, 19.698], [9.894, 7.289, 11.482], [8.489, 6.601, 11.126], [7.179, 2.994, 12.402], [5.706, 6.484, 12.116], [2.164, 1.002, 8.388], [5.64, 3.479, 12.487], [2.068, 5.464, 8.811], [1.506, 2.567, 10.462], [4.006, 1.494, 10.226], [6.566, 9.355, 13.214], [8.352, 6.4, 8.041], [6.032, 5.204, 6.925], [10.206, 9.215, 9.182], [8.924, 3.225, 22.627], [1.418, 10.086, 22.008], [4.633, 8.189, 19.145], [3.399, 5.102, 14.586], [4.227, 3.091, 16.429], [0.47, 5.331, 18.511], [2.86, 8.486, 22.457], [6.94, 3.581, 17.801], [4.668, 3.289, 19.333], [9.326, 0.654, 14.796], [9.502, 8.569, 24.272], [5.48, 3.6, 21.337], [1.449, 1.491, 23.933], [2.63, 1.449, 22.27], [0.923, 9.26, 17.655], [4.467, 5.541, 21.33], [5.034, 1.347, 15.535], [3.678, 3.268, 22.423], [8.235, 1.306, 22.423], [8.187, 7.381, 16.884], [6.662, 8.431, 17.689], [6.359, 4.642, 23.168], [5.483, 10.292, 21.477], [3.193, 5.247, 17.836], [9.315, 6.919, 22.386], [6.761, 7.632, 24.198], [5.486, 6.506, 23.247], [6.996, 9.374, 20.427], [9.429, 10.061, 22.132], [1.053, 3.441, 22.134], [1.53, 8.537, 24.087], [6.34, 1.86, 21.759], [4.354, 7.307, 16.227], [0.175, 6.812, 23.847], [1.272, 6.701, 22.148], [1.612, 1.59, 20.481], [6.588, 7.665, 19.615], [5.775, 5.065, 12.994], [1.441, 4.916, 24.156], [0.727, 3.528, 19.941], [9.771, 5.1, 20.626], [1.887, 7.285, 18.342], [3.281, 1.433, 18.842], [9.29, 1.57, 20.734], [8.268, 5.129, 22.388], [8.28, 6.772, 18.915], [0.635, 6.81, 20.118], [0.469, 0.514, 13.443], [0.076, 0.143, 20.391], [2.572, 5.062, 22.448], [0.06, 3.274, 23.828], [0.16, 0.456, 18.402], [7.931, 8.429, 22.793], [9.444, 1.309, 24.115], [4.415, 9.142, 17.36], [7.243, 4.32, 20.589], [2.754, 10.043, 18.526], [6.928, 10.222, 22.791], [3.662, 6.413, 19.564], [9.465, 5.1, 24.168], [1.204, 5.952, 15.988], [4.945, 8.277, 22.01], [7.004, 6.837, 21.677], [2.579, 7.778, 20.625], [3.49, 6.652, 23.508], [3.856, 10.41, 22.695], [4.761, 0.71, 17.489], [9.691, 3.169, 18.654], [8.459, 4.674, 18.974], [2.105, 5.118, 20.373], [5.547, 5.818, 18.77], [0.236, 10.159, 23.721], [4.773, 2.651, 13.563], [8.509, 5.302, 16.839], [0.301, 2.19, 17.252], [1.855, 9.832, 14.59], [0.541, 1.828, 11.966], [1.135, 8.271, 14.174], [5.118, 4.211, 17.736], [1.957, 2.715, 13.023], [6.861, 7.45, 15.123], [4.94, 6.223, 14.907], [2.731, 3.142, 14.648], [4.155, 1.087, 20.563], [9.918, 8.15, 16.984], [3.105, 1.206, 15.016], [1.33, 3.123, 15.704], [1.878, 2.8, 18.382], [2.635, 9.182, 16.235], [8.605, 5.013, 11.47], [5.991, 4.969, 15.875], [6.762, 2.307, 15.363], [7.883, 3.735, 15.843], [9.798, 3.031, 12.614], [8.134, 9.659, 15.386], [1.622, 6.335, 14.218], [5.467, 9.799, 15.498]]}, "run_times": ["melt and quench of 2 cells with the learned potential PET-MAD, 64 runs (169 atoms): 3,470 to 7,090 s each on 4 vCPUs (AMD EPYC, Intel Xeon).", "r²SCAN relaxation, 128 runs (169 atoms): 114 to 1,054 s each on 16 vCPUs (AMD EPYC, Intel Xeon).", "HSE06 single point, 4 runs (169 atoms): 475 to 845 s each on 16 vCPUs (AMD EPYC, Intel Xeon)."]}